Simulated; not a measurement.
{"formula": "B18H16S2", "space_group": "P2_1/c", "property": "Bader charges", "method": {"name": "r²SCAN+rVV10, with Bader's analysis of the density", "program": "our DFT code", "known_error": "In our tests on over 100 crystals, our DFT code's and VASP's mean charges of an element differed by 0.01 e in the median, and by about 0.3 e at most, in perchlorates, where our DFT code's match a calculation with all the electrons."}, "notes": ["Sites are numbered by element in the order of the structure's list, and are given only where an element's atoms differ by 0.05 e or more.", "A Bader charge is not an oxidation state: in a salt it's usually smaller, and in an alloy it also counts how the atoms share the space.", "Our own script averages the atoms' charges, and gives any maximum of the density on a bond between two like atoms of a non-metal or metalloid to those atoms.", "The remaining notes are on the crystal's structure and ground state.", "In a crystal of molecules, the gap in r²SCAN+rVV10 was typically 35 to 45% narrower than by G₀W₀ in our tests."], "values": {"mean_charges_e": {"B": 0.65, "H": -0.59, "S": -1.12}, "charges_of_unlike_sites_e": {"B1": 0.86, "B2": 0.28, "B3": 0.61, "B4": 0.64, "B5": 0.85, "B6": 0.86, "B7": 0.62, "B8": 0.51, "B9": 0.64}, "mean_basin_volumes_Å3": {"B": 6.8, "H": 11.6, "S": 25.5}}, "structure": {"cell": {"a": 6.294, "b": 9.626, "c": 13.175, "beta": 113.15}, "sites": [["B", "4e", 0.0517, 0.241, 0.4661], ["B", "4e", 0.0666, 0.5755, 0.5259], ["B", "4e", 0.0701, 0.6491, 0.6505], ["B", "4e", 0.1739, 0.6714, 0.1518], ["B", "4e", 0.2203, 0.6586, 0.0274], ["B", "4e", 0.3388, 0.6606, 0.5198], ["B", "4e", 0.3364, 0.5822, 0.6409], ["B", "4e", 0.3396, 0.7015, 0.7371], ["B", "4e", 0.4402, 0.7381, 0.1423], ["H", "4e", 0.0577, 0.0993, 0.8126], ["H", "4e", 0.1341, 0.5671, 0.1895], ["H", "4e", 0.2441, 0.2004, 0.4997], ["H", "4e", 0.2447, 0.5527, 0.9878], ["H", "4e", 0.3709, 0.1902, 0.3283], ["H", "4e", 0.436, 0.0247, 0.1697], ["H", "4e", 0.4567, 0.6222, 0.4744], ["H", "4e", 0.4309, 0.6964, 0.8344], ["S", "4e", 0.0382, 0.7873, 0.9146]], "relaxed_in": "r²SCAN+rVV10", "starting_structure": "a measured one from the Crystallography Open Database"}, "ground_state": {"method": "r²SCAN+rVV10", "program": "our DFT code", "energy_above_hull_meV_per_atom": 75, "magnetic_order": "none"}, "notes_on_the_results": {"notes": ["The basins leave out 2% of the cell, where the density is under 0.001 electrons per bohr³.", "The remaining notes are on the crystal's structure and ground state.", "Its volume ends 6% smaller than in the measured structure from which it began. The calculation leaves out thermal and zero-point expansion."]}, "run_times": {"this_property": ["Our DFT code, r²SCAN+rVV10 single point with Bader charges (72 atoms, 60 k-points): 93 s on 16 vCPUs (AMD EPYC)."]}}